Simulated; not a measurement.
{"film": "amorphous In–Zn oxide (In:Zn = 1:1)", "defect": "an oxygen vacancy", "method": "Plane-wave PAW DFT in VASP 6.6.1, with the potentials In_d, Ga_d_GW, Zn, O and H, at 450 eV, in a periodic amorphous cell of about 72 metal atoms, made self-consistent at the one k-point (¼, ¼, ¼). Each run begins with a rough one in PBEsol, which in a charged cell gives a BRMIX warning, as it starts from neutral atoms. Every run is a single point at a structure that r²SCAN relaxed in our DFT code, in a cell that a learned potential had quenched. A defect's structure is a minimum from a search about one site. It needn't be the lowest there, nor its charge the stable one. The cell has one defect for about 100 O, and a uniform background cancels any charge. Its O are matched to the perfect film's by the least movement, which also names any vacant site, and a distance from the defect is from the nearest of that site and its H. r²SCAN and LAK are meta-GGAs, and HSE06 is a screened hybrid. A shift is a core electron's binding energy, as XPS sees it, less its element's mean in the perfect cell. An initial-state shift has no hole, and is that of the depth of r²SCAN's 1s level, for the metals too. A shift with the hole comes from the cost in total energy of taking an electron from one atom's O 1s, In 3d, Ga 2p or Zn 2p shell and out of the cell, while the valence electrons relax, without spin, and the atoms and the other core electrons are held. That cost less the 1s level's depth is set against its mean over eight O, or two atoms of that metal, drawn at random from the perfect cell, and the difference is added to the initial-state shift. A defect's cell is aligned with the perfect one on the levels of the half of the atoms that lie furthest from the defect. The atoms described are any hydroxyl's O, the nearest metal to any H on metal and, where electrons are trapped, the nearby metal or pair of metals whose spheres gain most s electrons in r²SCAN. Beside an H, those must also match the metals that hold the electrons in our DFT code. If that leaves no O or no metal, the most changed one is added, which is that within 4 Å whose 1s level the defect moves most, up or down. In, Ga and Zn count as bonded to O within 2.65, 2.35 and 2.5 Å, and to H within 2.45, 2.2 and 2.25, and H to O within 1.3.", "film's_making": "The film is modelled by 7 cubic, periodic and stoichiometric cells of 162 atoms, with no surface and no hydrogen of their own. A learned potential cooled each from a melt, at 10 K/ps from 1,900 to 700 K, at no pressure. 5 more of this film's cells were dropped for beginning to crystallise. r²SCAN relaxed the cells to zero pressure, though a cube keeps a shear stress of about 1 GPa, and aged them: it put a vacancy (neutral, and +2) or a proton at each O, or a hydride beside each metal atom, relaxed, undid that and relaxed again, and kept any form that was over 0.04 eV lower with no O–O or metal–metal bond. A wider search can still find lower ones. A sputtered or ALD film isn't made so, and its structure may differ.", "known_errors": "An initial-state shift can have the wrong sign beside a defect: in our first 450 or so defects, r²SCAN's hole added 0.4 to 1.0 eV at a hydroxyl, and took 0.3 to 1.0 eV from a metal with trapped electrons, 0.2 ± 0.1 from a hydride's metal and 0.1 ± 0.2 from an O beside a vacancy. Beside a charged defect that was alone, with no free carriers, the shifts would be roughly 0.2 eV higher for each positive charge and lower for each negative one, which can be 100% of them, and that isn't added. The few drawn atoms leave the zero of the shifts with a hole unsure by about 0.04 eV, or 8% of a shift of 0.5 eV. In five defects' cells, a cutoff of 600 eV or four k-points moved r²SCAN's shifts by at most 0.01 eV, or 2% of their mean size. Between gases, such shifts were within about 5% of those of PySCF with all electrons, though each metal had only two or three gases. No larger cell was tried, and no second code has repeated a film.", "lab_check": "Against hydroxyls' measured O 1s shifts in eight crystalline hydroxides and oxyhydroxides, r²SCAN's were 14% (0.16 eV) off on average, mostly too small, which passes our bar of 25%. LAK's and HSE06's were 12% off. In amorphous InGaZnO₄, ZnGa₂O₄ and ZnAl₂O₄, seven separations of O 1s from a metal's line, less the same in that metal's own oxide, were 92% (0.23 eV) off in r²SCAN, which misses that bar, though the sources themselves scatter by 0.1 to 0.3 eV. The shifts of metal–metal bonds in GaSe and InSe had the right sign and were 33% too small, but are too few for a test. No shift at a vacancy or a hydride was checked.", "series": "XPS shifts: oxygen vacancies in amorphous In–Zn oxide (In:Zn = 1:1)", "cell": {"name": "cell 1, site 97", "atoms_with_no_defect": "In36 Zn36 O90", "side_Å": 12.82, "film's_density_g/cm³": 6.32}, "charge": "0", "metals_about_the_vacant_site_in_the_perfect_film": "In2Zn", "atoms_within_4_Å_of_the_defect_or_described_below,_by_their_numbers_in_this_cell,_xyz_in_Å": "the vacant site: 0.00 0.00 0.00; Zn 57: -1.40 0.81 0.35; In 21: 0.12 -1.57 0.55; In 34: 1.31 1.59 -0.14; O 158: -1.57 0.86 -1.74; O 102: -0.74 2.66 0.23; O 140: -2.05 -1.99 -0.08; O 78: 1.07 1.73 -2.20; O 151: 1.56 1.72 2.00; O 117: 3.06 0.26 0.17; In 16: -0.17 0.27 -3.18; O 81: 0.35 -3.13 -1.00; O 160: -3.32 0.43 0.49; O 90: -0.45 -2.30 2.46; In 28: -2.96 -0.73 -1.55; Zn 51: -1.28 2.86 -1.62; Zn 38: 3.23 -1.64 0.34; Zn 37: 0.02 1.57 3.31; O 72: 1.97 -2.86 1.24; O 145: 1.42 -0.97 -3.36; Zn 43: -3.28 -1.47 1.40", "about_this_form": ["In r²SCAN this form's highest filled level lies 0.3 to 0.7 eV under the conduction edge. "], "atoms": [{"line": "O 1s of atom 102", "is": "the most changed O within 4 Å", "neighbours_(and_how_many_O_each_metal_has)": "Zn at 1.93 Å (4 O), Zn at 1.97 Å (3 O), In at 2.18 Å (5 O), In at 2.34 Å (5 O)", "from_the_defect_Å": 2.77, "in_the_perfect_film": "Zn at 1.87 Å (4 O), Zn at 2.00 Å (4 O), In at 2.23 Å (5 O), In at 2.40 Å (6 O)", "moved_from_there_Å": 0.23, "initial-state_shift_in_r²SCAN_eV": 0.37, "of_which_the_change_from_the_perfect_film_eV": 0.52, "shift_with_the_hole_eV": {"r²SCAN": 0.22, "LAK": 0.19, "HSE06": 0.2}}, {"line": "In 3d of atom 21", "is": "a metal with a share of the trapped electrons", "neighbours": "O at 2.13, 2.21, 2.29 and 2.36 Å; nearest metal Zn at 2.83 Å", "from_the_defect_Å": 1.67, "in_the_perfect_film": "O at 2.05, 2.09, 2.15, 2.19 and 2.28 Å; nearest metal Zn at 2.96 Å", "moved_from_there_Å": 0.36, "s_electrons_gained_in_r²SCAN": 0.12, "initial-state_shift_in_r²SCAN_eV": 0.48, "of_which_the_change_from_the_perfect_film_eV": 0.46, "shift_with_the_hole_eV": {"r²SCAN": -0.07, "LAK": -0.08, "HSE06": -0.11}}], "other_atoms_within_4_Å": {"columns": "the atom (and its neighbours), its distance from the defect in Å, its initial-state shift in r²SCAN, and the change in that from the perfect film, in eV", "rows": ["Zn 57 (3 O, was 4 O) 1.66 1.12 1.02", "In 34 (5 O, was 6 O) 2.06 0.51 0.50", "O 158 (In2Zn2, was In3Zn) 2.50 0.15 0.17", "O 140 (In2Zn2) 2.86 0.03 0.09", "O 78 (In3, was In3Zn) 2.99 -0.04 -0.16", "O 151 (In2Zn2) 3.06 0.31 0.14", "O 117 (In2Zn2) 3.07 0.39 0.16", "In 16 (5 O) 3.19 0.21 -0.08", "O 81 (In3Zn) 3.30 0.00 0.03", "O 160 (In2Zn3) 3.38 0.09 0.05", "O 90 (In3Zn) 3.40 -0.06 -0.05", "In 28 (6 O) 3.42 0.07 -0.07", "Zn 51 (4 O) 3.53 0.25 0.07", "Zn 38 (4 O) 3.64 0.14 0.19", "Zn 37 (4 O) 3.67 -0.06 0.08", "O 72 (In3Zn) 3.69 -0.17 0.19", "O 145 (In3) 3.77 -0.26 -0.08", "Zn 43 (4 O) 3.86 -0.04 0.07"]}, "initial-state_shifts_in_r²SCAN_of_the_cell's_89_O": {"mean_change_from_the_perfect_film_of_the_11_within_4_Å_eV": 0.1, "greatest_eV": {"here": 0.62, "at_the_same_sites_in_the_perfect_film": 0.59}, "number_over_+0.8_eV": {"here": 0, "at_the_same_sites_in_the_perfect_film": 0}}, "mean_seconds_for_one_hole_on_16_vCPUs,_with_the_last_two_starting_from_r²SCAN's_orbitals": {"the start in PBEsol": 206, "r²SCAN": 596, "LAK": 486, "HSE06": 2090}, "run_times": ["r²SCAN ground state, with core levels and field gradients, in VASP, 2 runs (161 to 162 atoms): 546 to 765 s each on 16 vCPUs (AMD EPYC, Intel Xeon).", "single points with a core hole in r²SCAN, then LAK, then HSE06, in VASP, 2 runs (161 atoms): 2,456 to 4,303 s each on 16 vCPUs (Intel Xeon).", "LAK ground state, with core levels and field gradients, in VASP (161 atoms): 730 s on 16 vCPUs (AMD EPYC).", "HSE06 ground state, with core levels and field gradients, in VASP (161 atoms): 2,462 s on 16 vCPUs (AMD EPYC)."]}